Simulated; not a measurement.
{"formula": "TiBr2", "space_group": "P-3m1", "property": "relaxed structure and ground state", "method": {"name": "PBEsol", "program": "dft", "in_general": "The crystal is relaxed with density functional theory in a plane-wave PAW code, using PBEsol, a GGA functional, with spin. DFT starts from a learned potential's guess (PET-MAD or PET-OMat) where that lies near the starting structure, and from the starting structure too where the guess goes far. A few collinear magnetic orders are tried wherever a moment survives, and the relaxation keeps the starting symmetry unless such an order lowers it. All this is at 0 K, for perfectly ordered crystals, without zero-point energy, spin–orbit coupling, a Hubbard U or long-range dispersion forces.", "caveats": ["The ground state's runs didn't search the filling of the open d or f shell, so a state of lower energy, perhaps with a gap, may have been missed."]}, "structure": {"cell": {"a": 3.441, "c": 6.914}, "sites": [["Ti", "1a", 0, 0, 0], ["Br", "2d", "1/3", "2/3", 0.2428]], "relaxed_in": "PBEsol", "starting_structure": "a calculated one from the Materials Project", "before_relaxation": {"space_group": "P-3m1", "cell": {"a": 3.881, "c": 6.424}, "sites": [["Ti", "1a", 0, 0, 0], ["Br", "2d", "1/3", "2/3", 0.2349]]}}, "values": {"volume_Å3_per_atom": 23.64, "density_g_per_cm3": 4.86, "formation_energy_eV_per_atom": -1.096, "band_gap_eV": 0.0, "magnetic_order": "antiferromagnetic", "net_spin_moment_μB_per_formula_unit": 0.0, "largest_atomic_spin_moment_μB": 0.66}, "measured": ["Measured at an unlisted temperature: a = 3.629 Å and c = 6.492 Å (Ehrlich et al., Zeitschrift für anorganische und allgemeine Chemie 312, 80, 1961; COD 1535971). The relaxed volume is 4.2% smaller. Only the cell is compared, since that entry's coordinates are uncertain."], "notes_on_the_results": {"notes": ["Relaxed TiBr₂: space group P-3m1, 3 atoms in the primitive cell, 23.64 Å³ per atom, 4.86 g/cm³", "Neighbours: Ti has 6 Br at 2.60 Å and 6 Ti at 3.44 Å [TiBr₆ octahedron, angles 83 to 97°]. Br has 3 Ti at 2.60 Å.", "The strongest bonds, judged by their lengths, form layers, and the shortest contact between those is Br–Br at 4.07 Å.", "DFT ends in this structure both from the starting structure and from a learned potential's guess.", "Formation energy: −1.096 eV per atom, from ω-Ti (space group P6/mmm; PBEsol puts this form 14 meV per atom lower than hcp Ti) and solid Br₂ (space group Cmce).", "Magnetism: antiferromagnetic, with no net moment. Spins are opposed in 2/3 of the Ti–Ti pairs at 3.44 Å. The spins form alternating (100) layers, 3.0 Å apart. The moments within atomic spheres, whose radii are about 0.4 of each atom's shortest bond and so grow with it, are Ti ±0.66 μB.", "This is the lowest state found from 14 collinear starts. On the structure relaxed from parallel spins, rougher runs with fewer k-points give the states these energies in meV per Ti, by the share of Ti–Ti pairs that are opposed: this order (2/3 at 3.42 Å and none at 6.92 Å), −6.9; 2/3 at 3.42 Å and all at 6.92 Å, −1.9; parallel (0.2 μB on Ti), 0; no moments, +7.5. With each relaxed and with the full k-points, this state lies 6.1 meV per Ti below parallel spins.", "This order strains the crystal by up to 0.3%, which is averaged out in the structure above.", "Band gap (PBEsol): none, so it is a metal. The density of states at the Fermi level, averaged over about 0.1 eV, is 0.77 per eV per atom."]}, "run_times": {"this_calculation": ["PBEsol single point, 24 runs: from 3 s (3 atoms, 375 k-points, light settings) to 7 s (6 atoms, 288 k-points, spin-polarised, light settings) on 4 vCPUs, summing to 1.9 min.", "PBEsol relaxation, 4 runs (3 atoms, spin-polarised): from 3 s (243 k-points, 2 steps) to 11 s (576 k-points, 8 steps) on 4 vCPUs, summing to 31 s.", "PBEsol relaxation, 5 runs (spin-polarised): from 8 s (3 atoms, 3,600 k-points, 4 steps) to 77 s (6 atoms, 1,800 k-points, 7 steps) on 16 vCPUs, summing to 1.9 min.", "PBEsol single point with band energies (6 atoms, 1,800 k-points, bands at 420 k-points, spin-polarised): 14 s on 16 vCPUs (AMD EPYC).", "Together these used 44 vCPU-minutes."]}}